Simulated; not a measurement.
{"formula": "Ga2Te2S", "space_group": "Imm2", "property": "second-order optical susceptibility", "method": {"name": "r²SCAN perturbation theory to third order, for the electrons at low frequency with the ions held, on the structure from r²SCAN+rVV10", "program": "The DFT code, with our own scripts for the figures over directions", "known_error": "In our tests on 17 crystals with gaps over 1.5 eV in r²SCAN, a main entry was typically 15% from the one measured with infrared light and at worst 3 times it, in NaNO₂, and small entries were far rougher."}, "notes": ["The response has local fields but no excitons, and keeps r²SCAN's own gap, which is about 1.8 eV on its k-mesh, though a mesh can miss the band edges.", "d is half of χ⁽²⁾, in Voigt's notation with x, y and z along a, b and c. Symmetry, and Kleinman's at low frequency, gives the entries that aren't listed, and all change sign in the inverted crystal.", "A powder's d is Kurtz and Perry's root mean square over orientations, which ignores phase matching. The largest d is a size, without its sign.", "The values leave out spin–orbit coupling.", "The remaining notes are on the crystal's structure and ground state.", "The gap in r²SCAN+rVV10 is typically 20 to 30% too narrow, by our tests.", "With spin–orbit coupling a gap in r²SCAN+rVV10 is usually too narrow, so it needn't be nearer the real one than the gap without."], "values": {"powder_d_pm_per_V": 50.9, "largest_d_with_pump_and_harmonic_polarised_alike_pm_per_V": 74.5, "light_polarised_for_that_d": "at θ = 52° from z and φ = 0° from x", "d_pm_per_V": {"d31": -60.5, "d32": 57.7, "d33": -22.0}, "refractive_indices_for_light_polarised": {"along a": 2.888, "along b": 2.876, "along c": 2.69}, "miller_ratio_pm_per_V": 0.152}, "structure": {"cell": {"a": 4.109, "b": 11.98, "c": 5.752}, "sites": [["Ga", "4d", 0, 0.1501, 0], ["Te", "4d", 0, 0.3463, 0.2066], ["S", "2a", 0, 0, 0.2287]], "relaxed_in": "r²SCAN+rVV10", "starting_structure": "a calculated one, made by putting other elements into a structure from the Materials Project or the Crystallography Open Database and relaxing it with the learned potential PET-OMat"}, "ground_state": {"method": "r²SCAN+rVV10", "program": "dft", "energy_above_hull_meV_per_atom": 35, "magnetic_order": "none"}, "notes_on_the_results": {"notes": ["Miller's ratio is the powder's d over the cube of the mean linear susceptibility. The run bounds its own numerical error at 0.05 pm/V in an entry of d."]}, "run_times": {"this_property": ["r²SCAN DFPT Raman tensors and χ⁽²⁾ with their ground state (5 atoms, 72 k-points, 576-point k-mesh for the density and further k-points of its own for the field's response): 97 s on 16 vCPUs (AMD EPYC)."]}}